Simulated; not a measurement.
{"formula": "FeInAlF6", "space_group": "C2", "property": "phonon spectrum", "method": {"name": "harmonic phonons by finite displacements in r²SCAN+U", "program": "Our DFT code for the forces and phonopy 4.13 for the interpolation, with our own scripts for the force constants and sums", "known_error": "In our tests of r²SCAN, 11 of 136 crystals with a measured structure had an imaginary mode, and in 7 crystals whose lowest mode was at 20i to 73i cm⁻¹, VASP's lay within 9 cm⁻¹ of it."}, "notes": ["The force constants are from frozen waves at 6 distinct wavevectors, on a superlattice that is at least 10 Å across.", "The LO–TO splitting is from Born charges and ε∞ found by perturbation theory in our DFT code with PBEsol+U, on the crystal as relaxed in PBEsol+U, with a U of 3.5 eV on Fe, so the longitudinal modes and the highest frequency are less sure than the rest.", "The optical frequencies at Γ are without the shift of the longitudinal modes.", "The zone's boundary is listed only where a wave doubles the cell.", "The dispersion's lines are in the reciprocal axes of the conventional cell, and run from Γ up to the wave that doubles the primitive cell. A point with * is interpolated, which is least sure for the lowest branches, and can make a real mode imaginary. At ζ = 0 the longitudinal modes have their shift for that direction.", "A negative frequency is an imaginary one.", "Wavevectors q are in the reciprocal axes of the conventional cell. After ≡ comes the shortest equivalent one.", "The remaining notes are on the crystal's structure and ground state.", "The crystal's structure is within 0.1 Å of space group P312.", "In our tests on five chlorides and bromides, the gap in r²SCAN with a U was up to 1.5 eV too narrow. We have tested no fluoride, whose gap may be several eV too narrow.", "r²SCAN+U can choose the wrong magnetic order, or give one to a crystal that really has none.", "With a U, an order of the d orbitals can distort a crystal far more than it really does."], "caution": "Some of these results are doubtful; see the notes after them.", "structure": {"cell": {"a": 5.262, "b": 9.136, "c": 5.896, "beta": 90.12}, "sites": [["Fe", "2a", 0, 0, 0], ["In", "2b", 0, 0.6645, 0.5], ["Al", "2a", 0, 0.3332, 0], ["F", "4c", 0.1213, 0.1843, 0.8263], ["F", "4c", 0.1562, 0.4676, 0.8233], ["F", "4c", 0.212, 0.8442, 0.8296]], "relaxed_in": "r²SCAN+U (U = 2.5 eV on Fe)", "starting_structure": "a calculated one from the Alexandria database"}, "values": {"has_imaginary_modes": true, "most_imaginary_frequency_cm-1": -41, "most_imaginary_at": "q = (1, 0, 0) ≡ (0, 1, 0)", "highest_frequency_cm-1": 638, "optical_frequencies_at_gamma_cm-1": [50, 55, 55, 102, 118, 127, 161, 190, 213, 225, 243, 277, 336, 347, 362, 368, 404, 409, 417, 440, 525, 555, 567, 572], "highest_longitudinal_frequency_at_gamma_cm-1": 638, "frequencies_at_zone_boundary_cm-1": {"q = (1, 0, 0) ≡ (0, 1, 0)": [-41, 29, 43, 55, 58, 82, 93, 129, 156, 176, 199, 215, 224, 260, 282, 347, 347, 374, 379, 390, 409, 423, 458, 531, 538, 572, 637], "q = (1/2, 1/2, 1/2)": [1, 35, 40, 45, 67, 82, 90, 136, 154, 174, 177, 215, 225, 235, 292, 329, 363, 374, 376, 401, 409, 431, 451, 530, 550, 582, 605], "q = (1, 0, 1/2) ≡ (0, 1, 1/2)": [25, 35, 44, 48, 49, 82, 91, 127, 164, 168, 183, 215, 224, 254, 288, 347, 350, 374, 375, 394, 419, 424, 454, 529, 540, 579, 609], "q = (1/2, 1/2, 0)": [29, 41, 42, 55, 69, 79, 92, 142, 150, 177, 191, 215, 226, 236, 285, 330, 361, 372, 390, 392, 413, 421, 452, 531, 546, 575, 632], "q = (0, 0, 1/2)": [37, 38, 43, 43, 73, 99, 110, 124, 128, 165, 207, 215, 227, 243, 285, 338, 348, 370, 374, 402, 413, 422, 440, 524, 559, 569, 637]}, "dispersion_cm-1": {"(ζ, 0, 0)": {"ζ = 0": [0, 0, 0, 55, 55, 73, 102, 118, 127, 161, 190, 213, 225, 266, 277, 343, 347, 362, 368, 406, 417, 440, 442, 525, 557, 572, 629], "ζ = 1/2*": [39, 42, 54, 55, 71, 81, 87, 129, 160, 177, 192, 207, 220, 247, 282, 340, 353, 373, 378, 397, 409, 425, 453, 530, 546, 590, 620], "ζ = 1": [-41, 29, 43, 55, 58, 82, 93, 129, 156, 176, 199, 215, 224, 260, 282, 347, 347, 374, 379, 390, 409, 423, 458, 531, 538, 572, 637]}, "(0, ζ, 0)": {"ζ = 0": [0, 0, 0, 50, 55, 76, 102, 118, 128, 161, 190, 213, 231, 243, 300, 336, 348, 362, 368, 404, 409, 438, 455, 526, 555, 567, 638], "ζ = 1/2*": [-21, 13, 43, 56, 59, 80, 104, 108, 132, 158, 206, 232, 238, 241, 277, 344, 347, 365, 377, 395, 409, 434, 455, 528, 546, 570, 638], "ζ = 1": [-41, 29, 43, 55, 58, 82, 93, 129, 156, 176, 199, 215, 224, 260, 282, 347, 347, 374, 379, 390, 409, 423, 458, 531, 538, 572, 637]}, "(0, 0, ζ)": {"ζ = 0": [0, 0, 0, 50, 55, 102, 111, 121, 127, 161, 210, 213, 225, 243, 277, 336, 347, 362, 368, 406, 417, 421, 440, 525, 564, 572, 629], "ζ = 1/4*": [22, 23, 47, 49, 52, 106, 108, 122, 128, 163, 208, 215, 226, 243, 281, 337, 348, 365, 371, 404, 416, 422, 440, 525, 561, 571, 633], "ζ = 1/2": [37, 38, 43, 43, 73, 99, 110, 124, 128, 165, 207, 215, 227, 243, 285, 338, 348, 370, 374, 402, 413, 422, 440, 524, 559, 569, 637]}}, "density_of_states": {"bin_width_cm-1": 40, "percent_of_modes": [6, 13, 8, 6, 6, 9, 5, 2, 6, 11, 9, 4, 0, 6, 5, 4], "percent_imaginary": 0.8}, "mean_frequency_cm-1": null, "zero_point_energy_meV_per_atom": null, "vibrational_entropy_J_per_K_mol_atoms": null, "isochoric_heat_capacity_J_per_K_mol_atoms": null}, "ground_state": {"method": "r²SCAN+U", "program": "our DFT code", "energy_above_hull_meV_per_atom": 55, "magnetic_order": "ferromagnetic", "kind_of_order_is_decided_in_this_method": false}, "notes_on_the_results": {"notes": ["There are imaginary modes at 1 of the 6 wavevectors that were calculated. The lowest calculated mode is 41i cm⁻¹ at the zone-boundary point q = (1, 0, 0) ≡ (0, 1, 0). It has 46% of its kinetic energy on F and 45% on In. F moves furthest. So the crystal would distort at 0 K, unless zero-point motion prevents it. Heat can make such a structure stable, which harmonic phonons can't show.", "The sums over the modes don't count as values, since they need every mode to be real. With every imaginary mode, which is 0.8% of all, taken as a real one of the same size, the sums over the zone give a mean frequency of 275 cm⁻¹, a zero-point energy of 51.1 meV per atom, and at 298 K an entropy of 28.4 and a heat capacity of 20.8 J/(K·mol of atoms). The lowest gap in the spectrum runs from 300 to 329 cm⁻¹.", "The forces are those of its calculated ferromagnetic order at 0 K.", "Its d or f orbitals are ordered, and how its modes split depends on which of their states the search found.", "The remaining notes are on the crystal's structure and ground state.", "The crystal's relaxation began in space group P312 with 9 atoms in the primitive cell, and didn't keep that symmetry.", "The magnetic order is undecided, since the lowest states are too close to rank with confidence.", "The gap depends on the order: in r²SCAN+U and on the same k-points, another state, with opposed spins and no net moment, has a gap that is 0.06 eV wider."]}, "run_times": {"this_property": ["Our DFT code, r²SCAN+U single point, 31 runs (9 atoms, 128 k-points, spin-polarised): 46 to 63 s each on 4 vCPUs (AMD EPYC), summing to 29 min.", "Our DFT code, r²SCAN+U single point, 97 runs (18 atoms, 64 k-points, spin-polarised): 23 to 61 s each on 16 vCPUs, summing to 58 min.", "Our DFT code, PBEsol+U single point, 4 runs (9 atoms, spin-polarised): from 6 s (36 k-points, light settings) to 16 s (60 k-points) on 4 vCPUs (AMD EPYC), summing to 44 s.", "Our DFT code, PBEsol+U search for the lowest filling of the orbitals, 2 runs (9 atoms, 3×3×3 k-mesh, spin-polarised, light settings): 8 to 18 s each on 4 vCPUs (AMD EPYC).", "Our DFT code, PBEsol+U relaxation (9 atoms, 60 k-points, spin-polarised, 7 steps): 33 s on 4 vCPUs (AMD EPYC).", "Our DFT code, PBEsol+U relaxation (9 atoms, 300 k-points, spin-polarised, 2 steps): 14 s on 16 vCPUs (AMD EPYC).", "Our DFT code, PBEsol+U single point with band energies (9 atoms, 300 k-points, bands at 116 k-points, spin-polarised): 16 s on 16 vCPUs (AMD EPYC).", "Our DFT code, PBEsol+U single point with band energies (9 atoms, 300 k-points, bands at 30 k-points, spin-polarised): 40 s on 4 vCPUs (AMD EPYC).", "Our DFT code, PBEsol+U DFPT permittivity and Born charges with their ground state (9 atoms, 60 k-points, 144-point k-mesh for the field's response in a reduced basis, 288-point k-mesh for the sum of the electric susceptibility, spin-polarised): 70 s on 16 vCPUs (AMD EPYC).", "phonopy, phonon spectrum and thermal properties from given force constants (9 atoms): 5 s on 4 vCPUs (AMD EPYC).", "phonopy, phonon density of states from given force constants (9 atoms): 3 s on 4 vCPUs (AMD EPYC).", "phonopy, phonon dispersion from given force constants (9 atoms): 2 s on 4 vCPUs (AMD EPYC).", "Together these used 18 vCPU-hours."]}}